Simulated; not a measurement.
{"molecule": "Nb(NtBu)(NEt2)2", "what": "The cross section and rate for the ionisation of (tert-butylimido)bis(diethylamido)niobium by electrons, with its polarisability, in the gas", "formula": "C12H29N3Nb", "ligands": {"NtBu": "tert-butylimido", "NEt2": "diethylamido"}, "about": "Each species is calculated as one molecule in vacuum, in its lowest form found. Molecules are chosen to fill series, and some have never been made.", "series": ["The ions of Nb(NtBu)X2, in the gas", "The ions of Nb(NtBu)(NEt2)ₙ, in the gas"], "method": {"structure": "The lowest form found of the neutral, a doublet, from starts that the learned potential OrbMol-v2 proposed. It was relaxed in ωB97X-D3(BJ), in PySCF.", "cross_section": "The binary-encounter-Bethe (BEB) model of Kim and Rudd (Phys. Rev. A 50, 3954), a formula with no fitted constant, on the binding and kinetic energies of Hartree–Fock orbitals from PySCF 2.15.1. Those are in def2-TZVP. The level with the largest share (78%) of the orbital that ωB97X-D3(BJ)'s ion lacks is moved to ωB97M-V's vertical ionisation energy, as is any that lies above that, and the others keep Hartree–Fock's energies, which are often too deep. The rates depend strongly on those levels, so they're rougher than the peak. It's the total over all the ions that a collision gives, but leaves out excitation followed by autoionisation. Orbitals of like energies are listed together. Atoms beyond Ne have that basis uncontracted, and SBKJC core potentials, after Huo and Kim (Chem. Phys. Lett. 319, 576). Ionisation from those cores is left out.", "on_G₀W₀'s_levels": "The same sum, on ωB97X-D3(BJ)'s orbitals in that basis, with their binding energies from PySCF's G₀W₀ (density-fitted, by analytic continuation), and with no level moved. Each estimates a band of the photoelectron spectrum, without spin–orbit coupling, though beyond about 20 eV a real band often breaks up into satellites. Levels that DFT puts deeper than 40 eV only keep DFT's energies, and are marked so. A level's make-up is Löwdin's, in the free atoms' orbitals. Each spin has levels of its own, which only roughly stand for the ion's multiplets.", "dipole_and_polarisability": "ωB97M-V without its VV10 term, in PySCF, with all electrons in x2c-TZVPPall and diffuse functions. The polarisability is the electronic part alone, from the dipole in small static fields."}, "checks_against_measurements": ["On 1 measured peak cross section of a transition metal's compound, BEB on Hartree–Fock's levels is off by 0.30 Å² (2.0%), but that is too few to judge. BEB on G₀W₀'s levels is off by 9.7%.", "The rates, and the cross sections away from the peak, aren't checked.", "On 23 measured first photoelectron bands of transition metals' compounds (mostly closed shells), G₀W₀ is off by a mean of 0.25 eV (2.6%) and at most 0.7 eV, which passes the limit of 5% that was set beforehand. Their deeper levels aren't checked.", "On 16 measured polarisabilities (of hydrides, halides, three metallocenes and OsO4), ωB97M-V is off by a mean of 0.31 Å³ (3.6%), which passes the limit of 6% that was set beforehand, as do its trends. It had no case like this one, so this counts as unchecked."], "vertical_ionisation_energy_eV": {"ωB97M-V": 6.01, "PBE0-D3(BJ)": 5.91, "r²SCAN-D4": 5.88, "B2GP-PLYP-D3(BJ)": 5.74}, "Hartree–Fock_orbitals_[binding_eV,kinetic_eV,electrons]": [[7.9, 35.5, 1, "moved to the ionisation energy"], [8.8, 40.1, 2], [9.3, 43.4, 1], [9.6, 40.8, 3], [9.9, 41.8, 1], [10.2, 42.3, 1], [11.9, 41.1, 2], [12.4, 37.9, 2], [12.7, 33.9, 4], [13.0, 32.3, 2], [13.0, 36.9, 4], [13.4, 32.9, 2], [13.7, 29.8, 4], [13.8, 31.3, 4], [14.1, 29.9, 2], [14.5, 28.3, 6], [14.6, 29.9, 2], [15.0, 33.2, 2], [15.2, 29.5, 2], [15.7, 29.2, 4], [16.1, 26.7, 4], [16.2, 31.4, 2], [16.9, 28.3, 4], [17.3, 28.1, 3], [17.5, 27.7, 1], [18.0, 25.6, 2], [19.3, 40.8, 2], [21.2, 37.1, 4], [23.2, 35.3, 4], [25.0, 34.7, 4], [25.5, 47.4, 1], [26.0, 39.8, 4], [26.3, 45.2, 1], [27.9, 36.2, 4], [30.7, 41.6, 2], [32.1, 45.5, 4], [44.1, 46.7, 1], [45.6, 44.5, 2], [46.8, 44.8, 3], [75.2, 30.9, 2], [305.5, 435.9, 24], [422.3, 601.9, 6]], "BEB_cross_section_Å²": {"8 eV": 0.412, "10 eV": 1.09, "12 eV": 2.44, "15 eV": 5.91, "20 eV": 15.0, "30 eV": 28.8, "50 eV": 40.4, "70 eV": 43.0, "100 eV": 42.0, "200 eV": 33.4, "500 eV": 19.6, "1000 eV": 11.9}, "its_peak": {"eV": 76, "Å²": 43.1}, "BEB_rate_coefficient_for_Maxwellian_electrons_m³_per_s": {"kT = 2 eV": {"value": 1.7e-15, "with_the_methods'_highest_and_lowest_ionisation_energies": [1.7e-15, 1.9e-15]}, "kT = 3 eV": {"value": 1e-14, "with_the_methods'_highest_and_lowest_ionisation_energies": [1e-14, 1.1e-14]}, "kT = 5 eV": {"value": 5.8e-14, "with_the_methods'_highest_and_lowest_ionisation_energies": [5.8e-14, 5.9e-14]}, "kT = 10 eV": {"value": 2.9e-13, "with_the_methods'_highest_and_lowest_ionisation_energies": [2.9e-13, 3e-13]}}, "on_G₀W₀'s_levels": {"G₀W₀_levels_[binding_eV,kinetic_eV,electrons,make-up]": [[6.2, 33.2, 1, "63% Nb 4d, 25% Nb 5s"], [7.9, 43.1, 2, "73% N 2p"], [8.2, 44.5, 2, "68% N 2p"], [8.7, 42.0, 3, "54% N 2p, 24% Nb 4d"], [8.9, 41.6, 1, "48% N 2p, 31% Nb 4d"], [10.7, 42.6, 2, "32% N 2p, 31% C 2p"], [11.2, 39.3, 2, "34% C 2p, 28% N 2p"], [11.7, 34.3, 4, "61% C 2p, 27% H 1s"], [11.7, 40.5, 2, "42% C 2p, 26% H 1s"], [12.1, 33.7, 4, "49% C 2p, 38% H 1s"], [12.5, 33.5, 2, "57% C 2p, 33% H 1s"], [12.8, 31.7, 6, "57% C 2p, 35% H 1s"], [13.1, 30.6, 4, "56% C 2p, 36% H 1s"], [13.5, 29.2, 6, "59% C 2p, 31% H 1s"], [13.7, 29.8, 2, "59% C 2p, 33% H 1s"], [13.9, 32.2, 4, "60% C 2p, 22% H 1s"], [14.5, 30.0, 4, "64% C 2p, 24% H 1s"], [14.8, 28.3, 4, "62% C 2p, 25% H 1s"], [14.8, 30.8, 2, "54% C 2p, 24% H 1s"], [15.5, 28.6, 4, "58% C 2p, 22% H 1s"], [15.9, 28.9, 4, "56% C 2p, 20% H 1s"], [16.4, 26.4, 2, "57% C 2p, 25% H 1s"], [17.0, 40.5, 2, "34% C 2p, 22% H 1s"], [18.8, 37.9, 4, "30% H 1s, 30% C 2p"], [20.6, 36.3, 4, "36% C 2s, 32% H 1s"], [21.9, 35.5, 4, "47% C 2s, 33% H 1s"], [22.0, 48.0, 2, "32% N 2s, 23% C 2p"], [22.7, 40.3, 4, "42% C 2s, 27% H 1s"], [24.2, 37.3, 4, "57% C 2s, 26% H 1s"], [25.9, 41.7, 2, "50% C 2s"], [27.1, 46.0, 4, "37% N 2s, 32% C 2s"], [38.7, 46.1, 1, "99% Nb 4p"], [40.9, 44.8, 4, "95% Nb 4p", "DFT's"], [41.5, 44.3, 1, "93% Nb 4p", "DFT's"], [66.0, 31.0, 2, "95% Nb 4s", "DFT's"], [279.6, 435.5, 24, "99% C 1s", "DFT's"], [391.2, 601.4, 6, "100% N 1s", "DFT's"]], "BEB_cross_section_Å²": {"8 eV": 0.38, "10 eV": 1.85, "12 eV": 3.73, "15 eV": 9.07, "20 eV": 20.2, "30 eV": 35.7, "50 eV": 47.8, "70 eV": 50.1, "100 eV": 48.4, "200 eV": 38.0, "500 eV": 22.1, "1000 eV": 13.3}, "its_peak": {"eV": 71, "Å²": 50.1}, "BEB_rate_coefficient_for_Maxwellian_electrons_m³_per_s": {"kT = 2 eV": 2.5e-15, "kT = 3 eV": 1.4e-14, "kT = 5 eV": 7.9e-14, "kT = 10 eV": 3.7e-13}, "agreement": "Its first level, at 6.22 eV, is 4% above ωB97M-V's vertical ionisation energy. Its peak is 16% above that on Hartree–Fock's levels, and its rate at kT = 3 eV is 43% above theirs."}, "in_ωB97M-V": {"dipole_moment_D": 2.18, "mean_polarisability_Å³": 34.0}, "atoms_in_ωB97X-D3(BJ)_Å": "Nb 0.000 0.000 0.000; C 3.266 -2.321 0.243; C 1.932 -2.498 -0.498; C 2.184 -2.589 -2.011; C 1.222 -3.769 -0.009; N 1.084 -1.361 -0.223; H 3.096 -2.265 1.329; H 3.945 -3.165 0.039; H 3.758 -1.390 -0.078; H 1.234 -2.729 -2.550; H 2.656 -1.663 -2.374; H 2.847 -3.437 -2.252; H 1.033 -3.710 1.073; H 0.253 -3.884 -0.521; H 1.833 -4.664 -0.210; C -2.620 1.563 2.302; C -1.181 1.749 1.819; N -0.347 0.554 1.880; C -0.030 0.111 3.225; C 0.995 -1.011 3.233; H -3.109 0.741 1.755; H -3.208 2.483 2.150; H -2.652 1.319 3.375; H -1.206 2.108 0.765; H -0.698 2.575 2.376; H 0.356 0.972 3.807; H -0.946 -0.228 3.746; H 1.214 -1.327 4.265; H 1.932 -0.683 2.757; H 0.626 -1.880 2.670; C -2.112 2.585 -2.183; C -2.325 1.175 -1.632; N -1.106 0.367 -1.628; C -0.840 -0.284 -2.915; C -1.606 -1.594 -3.086; H -3.058 3.150 -2.205; H -1.711 2.555 -3.208; H -1.390 3.138 -1.561; H -2.724 1.241 -0.605; H -3.113 0.661 -2.213; H -1.086 0.409 -3.741; H 0.239 -0.482 -2.994; H -2.695 -1.441 -3.009; H -1.308 -2.306 -2.301; H -1.398 -2.048 -4.069", "run_times": ["ωB97X-D3(BJ) relaxations of a neutral species, with its vibrations, and its single points in four functionals and with spin–orbit coupling, and its ions at that structure, its Hartree–Fock orbitals and its dipole in small fields, in PySCF (45 atoms): 5,562 s on 32 vCPUs (AMD EPYC).", "ωB97X-D3(BJ) single points of a neutral and its cation, with the neutral's Hartree–Fock orbitals and G0W0 levels, in PySCF (45 atoms): 2,263 s on 32 vCPUs (Intel Xeon)."]}